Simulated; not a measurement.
{"formula": "CuSi2P3", "space_group": "Cc", "property": "point defect", "of": {"defect": "Si on P's site", "site": ["P", "4a", 0.1245, 0.2526, 0.8769]}, "method": {"name": "r²SCAN supercell at one k-point, searched from several starting structures in PBEsol, corrected for its size, and set against HSE06's band edges", "program": "VASP 6.6.1, with our DFT code for the band edges and the permittivity, and pydefect 0.10.1 for the correction", "known_error": "This sort of defect wasn't checked systematically, but donors' levels deeper than 0.1 eV were 0.4 eV from measured ones on average, and anion vacancies' 0.6 eV; formation energies were 0.5 eV off for Schottky and Frenkel pairs, nearly all in halides, and a like calculation of neutral oxygen vacancies was 0.8 eV off."}, "notes": ["Only the nearest neighbours are listed, so longer bonds may be left out."], "caution": "Some of these results are doubtful; see the notes after them.", "values": {"host_band_gap_eV": 0.98, "stable_charges": [0, -1], "transition_levels": [{"charges": "0/-1", "above_valence_band_eV": 0.05, "below_conduction_band_eV": 0.93, "kind": "shallow acceptor"}], "formation_energy_with_fermi_level_at_valence_band_top_eV": {"0": 0.93, "-1": 0.98}, "formation_energy_with_fermi_level_in_mid_gap_eV": 0.49, "growth_for_these_energies": {"favours_the_defect": "most", "chemical_potentials_from_elements_at_0_K_eV": {"Si": 0.0, "P": -0.52}, "in_equilibrium_with": ["elemental Si", "solid Cu₄Si from our own calculations"]}, "opposite_growth": {"chemical_potentials_from_elements_at_0_K_eV": {"Si": -0.48, "P": -0.03}, "in_equilibrium_with": ["solid Cu₂P₇ from the Materials Project", "solid CuP₁₀ from the Materials Project"], "adds_to_formation_energy_eV": 0.97}}, "structure": {"cell": {"a": 6.383, "b": 11.104, "c": 6.389, "beta": 109.06}, "sites": [["Cu", "4a", 0, 0.0859, 0], ["Si", "4a", 0.0054, 0.249, 0.497], ["Si", "4a", 0.4834, 0.0824, 0.4958], ["P", "4a", 0.1176, 0.0832, 0.3729], ["P", "4a", 0.1245, 0.2526, 0.8769], ["P", "4a", 0.1267, 0.4183, 0.374]], "relaxed_in": "r²SCAN", "starting_structure": "a calculated one from the Alexandria database"}, "ground_state": {"method": "r²SCAN", "program": "our DFT code", "energy_above_hull_meV_per_atom": 0, "magnetic_order": "none"}, "notes_on_the_results": {"notes": ["Charges from +1 to −1 were calculated, in a supercell of 48 atoms whose images lie 9.8 Å apart. There, at one mean-value k-point, away from Γ, VASP relaxed ten defect structures with PBEsol, and then, with r²SCAN, the best at each charge that the defect held. A relaxation stops, often at its first step in the second functional, once it is predicted to gain under 4 meV more in the first or 8 meV in the second, and that gain is counted. One that runs out of steps may have up to 50 meV left. The size correction (after Kumagai and Oba) uses a static permittivity of 12.4 to 13.1 by axis, from our DFT code's perturbation theory with r²SCAN. That functional gives this crystal a direct gap of only 0.52 eV, so the permittivity is a rough one, from a coarse k-mesh that avoids the points of high symmetry. Of three sites it is on the one that is lowest at a charge of −1, by 0.08 and 0.59 eV in PBEsol. Its other charges were started only there, and on another site its levels may differ.", "Aligned by the mean electrostatic potential, HSE06's valence-band top lies 0.39 eV below r²SCAN's, and its conduction-band bottom 0.06 eV above r²SCAN's, whose gap is 0.52 eV with the supercell's settings. Unless it is said below, a deep level stays put while those edges move, so its depth changes by that edge's shift.", "The level (0/−1) is shallow: no deeper state of its hole was found by a search that began in PBEsol, and a hydrogen-like model with a calculated band mass of 0.55 free-electron masses binds it by roughly 0.046 eV.", "At a charge of −1, it has 1 Cu at 2.26 Å and 3 Si at 2.31 Å, where P had 1 Cu at 2.26 Å and 3 Si at 2.29 Å.", "The remaining notes are on the crystal's structure and ground state.", "At its size, the gap in r²SCAN is typically 20 to 40% too narrow, by our tests, and can be under half the real one."]}, "run_times": {"this_property": ["Our DFT code, r²SCAN single point (12 atoms, 36 k-points): 8 s on 4 vCPUs (AMD EPYC).", "Our DFT code, HSE06 single point with band energies (12 atoms, 80 k-points, bands at 4 k-points): 1.9 min on 16 vCPUs (AMD EPYC).", "Our DFT code, r²SCAN single point with band energies (12 atoms, 100 k-points, bands at 4 k-points): 13 s on 4 vCPUs (AMD EPYC).", "Our DFT code, r²SCAN DFPT permittivity and Born charges with their ground state (12 atoms, 36 k-points): 66 s on 16 vCPUs (AMD EPYC).", "Our DFT code, r²SCAN DFPT Γ-point phonons with their ground state (12 atoms, 36 k-points): 7.7 min on 16 vCPUs (AMD EPYC).", "pydefect, finite-size charge corrections, 9 runs: 2 to 3 s each on 4 vCPUs (AMD EPYC), summing to 19 s.", "Its runs, timed or not, include those on the perfect crystal, and any on an element, but not those behind its hull of competing phases."]}}